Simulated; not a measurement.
{"property": "hyperfine couplings of a paramagnetic defect, as ESR and ENDOR would see them", "host": "α-Al₂O₃", "formula": "Al2O3", "defect": "Mg on a site of Al next to Zn on a site of Al", "symbol": "Mg_Al–Zn_Al", "charge": 0, "spin_S": "1", "method": "Every coupling is calculated by DFT, and not measured, in the plane-wave PAW program VASP 6.6.1 (a patched build), with the tensors as in Szász, Hornos, Marsman and Gali (Phys. Rev. B 88, 075202). Each is under its method's name: the screened hybrid HSE06; DD-PBE0, an unscreened hybrid with a share of 1/ε∞ = 0.322 of exact exchange (with ε∞ from r²SCAN in our DFT code); the meta-GGA r²SCAN; or the GGA PBEsol. With less exact exchange a trapped carrier tends to spread further. The cell has 190 sites, on r²SCAN's lattice from our DFT code, with the Γ point alone, a cutoff of 405 eV and the PAW files Al_GW, Mg_pv, O and Zn_GW. The starting structure and the spin came from an earlier search over sites, shapes and spins, in r²SCAN and HSE06 in our DFT code. HSE06 relaxed it at that spin, aiming at forces under 0.05 eV/Å. Each method was then made self-consistent at that one structure and spin, from HSE06's orbitals. The contact term includes VASP's perturbative term for the core's polarisation at O, which VASP finds with a GGA's potential in every method. It leaves out the frozen core's polarisation at Al, Mg and Zn. No zero-field splitting is given, since this method can't give one for spins on heavier atoms or on separate anions. The calculation is scalar-relativistic, with no spin–orbit coupling, and so has no g shift and no orbital term. It has no vibrations either. Nuclear spins, moments and abundances are from EasySpin's table, after Stone (IAEA INDC(NDS)-0658 and 0650). For Zn the quadrupole moment is from Stone's later table (INDC(NDS)-0833).", "lab_check": "For nuclei other than transition-metal guests' own, the method passed its check against 73 measured couplings of 45 centres: HSE06's median error in a coupling's size was 7%, with 65 within 30%. DD-PBE0's was 7%, r²SCAN's 10% and PBEsol's 19%. HSE06's median error in 16 measured quadrupole couplings' sizes was 8%, and 58 of 71 centres had the point group of their source's model. Signs weren't checked, and many of the measured values were read from abstracts or from others' tables. Another 8 measured centres have no finished calculation.", "known_error": "In tests in HSE06 on a few centres, the largest coupling of the atom with the most spin changed by up to 7% in a cell twice as large (5 centres, in SiC, AlN, Si₃N₄ and HfO₂), by up to 3% with a higher cutoff and finer grids (9 centres), and by under 1% when relaxed further (10). In the first two of those tests, weaker couplings changed by up to 11% and 6%. All of those were at the Γ point. For five more centres in smaller cells of InGaZnO₄, In₂O₃ and ZnO, three of them at a mean-value point, the higher cutoff and finer grids changed none by over 4%. In narrower gaps the spin reaches further, and the errors are larger: for Se⁺ in Si, in PBEsol, 512 sites on a mesh changed the nearest Si's coupling by about 20%, and a weaker one by over a factor of two. Each PAW file was tested on a few small radicals or free ions, against all-electron X2C in PySCF in the same functional, with the coupling's operator by our own code. Each isotope below has VASP's error in a for the worst test with s-like spin, and for the worst with pure p or d spin, whose a comes from polarisation alone, where there was such a test. Those errors are percentages of the all-electron HSE06 value, and a positive one lies on the side away from zero. With p or d spin, much of r²SCAN's and PBEsol's difference from HSE06 in a is this error in the core's treatment, so b and the atoms' spins compare the functionals more fairly. The field gradients weren't tested in that way. Quadrupole couplings of B, Zn, Ga, Ge and In may be somewhat off. Searching 61 defects again, with three times the random moves, found a lower state at 7 of their 183 stable charges (4%).", "definitions": "Couplings are for H = S·A·I, with the state's whole spin S, and include the sign of the isotope's magnetic moment. The isotropic part a is the contact term. The axial part b is half of the dipolar principal value of largest size, so an axial tensor has a + 2b along its axis and a − b across it. At g = 2, 28.0 MHz splits a line by 1 mT. Vzz is the electric field gradient's principal value of largest size, and η is |Vxx − Vyy|/|Vzz|. In the methods other than HSE06, b and Vzz are from the principal values whose axes lie nearest to HSE06's. An atom's spin is the net spin, in electrons, of all the space that is nearer to it than to any other atom, so a vacancy's is shared among its neighbours. The parts by angular momentum are those within its PAW sphere, which misses much of a diffuse orbital and can take in some of a neighbour's. Places are in Å from the defect's middle. They and the axes are in the Cartesian frame of the primitive cell below. A small v is a vacancy.", "notes": ["The a of Zn is rough here, as it leaves out the core's polarisation. VASP's term for that is 13% of it in r²SCAN and 23% of it in PBEsol.", "The quadrupole coupling of Al may be somewhat too small, through its PAW file."], "structure_in_HSE06": {"in_words": "One Mg lies on a 6-fold site of Al, with 6 O at 1.93 to 2.07 Å. One Zn lies on a 6-fold site of Al, with 6 O at 1.92 to 2.24 Å. Those two atoms are 2.89 Å apart.", "atoms_as_element_x_y_z_spin": ["Mg -1.23 -0.70 -0.30 0.00", "Zn 1.23 0.70 0.30 0.14", "O 2.98 0.58 1.10 0.03", "O 0.39 2.26 1.05 0.16", "O 0.26 -0.75 1.12 0.35", "O -2.97 -0.53 -1.13 0.00", "O -0.41 -2.26 -1.13 0.01", "O -0.32 0.76 -1.31 0.66", "O -1.92 -1.98 1.14 0.05", "O 1.94 -0.56 -1.15 0.17", "O -1.95 0.63 1.12 0.00", "O 1.89 2.01 -1.17 0.17"]}, "spin_on_all_atoms_by_element": {"HSE06": {"Al": -0.03, "Mg": 0.0, "O": 1.89, "Zn": 0.14}, "DD-PBE0": {"Al": -0.03, "Mg": 0.0, "O": 1.91, "Zn": 0.13}, "r²SCAN": {"Al": -0.02, "Mg": 0.0, "O": 1.85, "Zn": 0.17}, "PBEsol": {"Al": 0.0, "Mg": 0.0, "O": 1.83, "Zn": 0.18}}, "isotopes": {"⁶⁷Zn": {"I": "5/2", "γ/2π_MHz/T": 2.669, "Q_barn": 0.122, "natural_abundance_percent": 4.1, "tests_on_radicals": {"with s-like spin": {"all_electron_a_in_HSE06_MHz": 577, "VASP's_error_percent": {"HSE06": -2, "r²SCAN": -1, "PBEsol": 0}}, "VASP's_error_in_b_in_HSE06_percent": 3}}, "²⁵Mg": {"I": "5/2", "γ/2π_MHz/T": -2.608, "Q_barn": 0.199, "natural_abundance_percent": 10.0, "tests_on_radicals": {"with s-like spin": {"all_electron_a_in_HSE06_MHz": -177, "VASP's_error_percent": {"HSE06": 0, "r²SCAN": -6, "PBEsol": 0}}, "VASP's_error_in_b_in_HSE06_percent": 1}}, "¹⁷O": {"I": "5/2", "γ/2π_MHz/T": -5.774, "Q_barn": -0.0256, "natural_abundance_percent": 0.038, "tests_on_radicals": {"with s-like spin": {"all_electron_a_in_HSE06_MHz": -275, "VASP's_error_percent": {"HSE06": 3, "r²SCAN": 15, "PBEsol": 6}}, "with pure p spin": {"all_electron_a_in_HSE06_MHz": -58.8, "VASP's_error_percent": {"HSE06": 5, "r²SCAN": 69, "PBEsol": 19}}, "VASP's_error_in_b_in_HSE06_percent": 2}}, "²⁷Al": {"I": "5/2", "γ/2π_MHz/T": 11.103, "Q_barn": 0.1466, "natural_abundance_percent": 100.0, "tests_on_radicals": {"with s-like spin": {"all_electron_a_in_HSE06_MHz": 640, "VASP's_error_percent": {"HSE06": -1, "r²SCAN": -5, "PBEsol": 0}}, "with pure p spin": {"all_electron_a_in_HSE06_MHz": -118, "VASP's_error_percent": {"HSE06": 4, "r²SCAN": 11, "PBEsol": -4}}, "VASP's_error_in_b_in_HSE06_percent": 0}}}, "about_the_shells": "No symmetry was imposed on the runs. The approximate point group has those of the crystal's operations that keep the nearby atoms within 0.07 Å (0.2 Å in a flexible network, if its bonds match), and the main spins and their couplings within 15%, in HSE06 or on a mesh if one was run. Spins and tensors are averaged over it, since the supercell and its k-point often have less symmetry than the defect. Where they split like nuclei by more than that, the group found is too low. A shell is the nuclei of one element that lie about as far from the defect's middle and whose principal values match within about 5% of the largest, by symmetry or by chance. Its values are their mean, and its place, neighbours and axis are those of one of them. Only the defect's own atoms, those with the most spin and the most strongly coupled are given, and none that lies nearly as close to the defect's image in the next cell. The values are for one frozen structure, whose spin can be gathered on fewer atoms than ESR finds. A real centre that hops or tunnels between like distortions shows their average, and one on another of the host's sites may differ.", "approximate_point_group": "C1", "shells": [{"nucleus": "⁶⁷Zn", "count": 1, "role": "the defect's own", "place_Å": "1.23 0.70 0.30", "from_the_nearest_atom_with_the_most_spin_Å": 2.24, "neighbours": "6 O at 1.92 to 2.24 Å", "spin_on_each_atom": {"HSE06": 0.137, "DD-PBE0": 0.126, "r²SCAN": 0.17, "PBEsol": 0.18}, "spin_in_its_sphere_in_HSE06": {"s": -0.026, "p": -0.022, "d": 0.188}, "isotropic_a_MHz": {"HSE06": -55.1, "DD-PBE0": -60.9, "r²SCAN": -43.3, "PBEsol": -25.1}, "axial_b_MHz": {"HSE06": -5.34, "DD-PBE0": -5.73, "r²SCAN": -3.94, "PBEsol": -3.09}, "principal_values_in_HSE06_MHz": [-65.8, -53.2, -46.3], "axis_of_b_in_HSE06": "0.81 0.00 0.58", "quadrupole_coupling_eQVzz/h_MHz": {"HSE06": -13.5, "DD-PBE0": -14.7, "r²SCAN": -9.81, "PBEsol": -7.78}, "η_in_HSE06": 0.97}, {"nucleus": "²⁵Mg", "count": 1, "role": "the defect's own", "place_Å": "-1.23 -0.70 -0.30", "from_the_nearest_atom_with_the_most_spin_Å": 1.99, "neighbours": "6 O at 1.93 to 2.07 Å", "spin_on_each_atom": {"HSE06": -0.004, "DD-PBE0": -0.004, "r²SCAN": -0.004, "PBEsol": -0.002}, "spin_in_its_sphere_in_HSE06": {"s": -0.002, "p": -0.001}, "isotropic_a_MHz": {"HSE06": 1.77, "DD-PBE0": 1.92, "r²SCAN": 1.46, "PBEsol": 1.28}, "axial_b_MHz": {"HSE06": 0.13, "DD-PBE0": 0.14, "r²SCAN": 0.1, "PBEsol": 0.1}, "principal_values_in_HSE06_MHz": [2.03, 1.74, 1.55], "axis_of_b_in_HSE06": "-0.49 0.69 0.52", "quadrupole_coupling_eQVzz/h_MHz": {"HSE06": -4.59, "DD-PBE0": -4.82, "r²SCAN": -4.07, "PBEsol": -3.54}, "η_in_HSE06": 0.68}, {"nucleus": "¹⁷O", "count": 1, "role": "the one with the most spin in HSE06", "place_Å": "-0.32 0.76 -1.31", "neighbours": "2 Al at 1.84 to 1.93 Å, 1 Mg at 1.99 Å and 1 Zn at 2.24 Å", "spin_on_each_atom": {"HSE06": 0.663, "DD-PBE0": 0.721, "r²SCAN": 0.539, "PBEsol": 0.453}, "spin_in_its_sphere_in_HSE06": {"s": 0.01, "p": 0.555}, "isotropic_a_MHz": {"HSE06": -18.8, "DD-PBE0": -21.5, "r²SCAN": -33.2, "PBEsol": -9.16}, "core's_part_of_a_in_HSE06_MHz": 44.2, "axial_b_MHz": {"HSE06": -52.9, "DD-PBE0": -57.1, "r²SCAN": -43.4, "PBEsol": -35.5}, "principal_values_in_HSE06_MHz": [-125, 34.2, 33.9], "axis_of_b_in_HSE06": "0.54 0.39 0.74", "quadrupole_coupling_eQVzz/h_MHz": {"HSE06": -12.4, "DD-PBE0": -13.6, "r²SCAN": -9.9, "PBEsol": -8.03}, "η_in_HSE06": 0.07}, {"nucleus": "¹⁷O", "count": 1, "place_Å": "0.26 -0.75 1.12", "from_the_nearest_atom_with_the_most_spin_Å": 2.92, "neighbours": "2 Al at 1.84 to 1.94 Å, 1 Zn at 1.93 Å and 1 Mg at 2.06 Å", "spin_on_each_atom": {"HSE06": 0.348, "DD-PBE0": 0.394, "r²SCAN": 0.284, "PBEsol": 0.253}, "spin_in_its_sphere_in_HSE06": {"s": 0.006, "p": 0.301}, "isotropic_a_MHz": {"HSE06": -13.8, "DD-PBE0": -16.2, "r²SCAN": -19.5, "PBEsol": -6.97}, "core's_part_of_a_in_HSE06_MHz": 24.2, "axial_b_MHz": {"HSE06": -28.6, "DD-PBE0": -32.3, "r²SCAN": -23.3, "PBEsol": -20.0}, "principal_values_in_HSE06_MHz": [-70.9, 15.1, 14.3], "axis_of_b_in_HSE06": "0.61 0.79 0.00", "quadrupole_coupling_eQVzz/h_MHz": {"HSE06": -8.16, "DD-PBE0": -9.02, "r²SCAN": -6.82, "PBEsol": -6.15}, "η_in_HSE06": 0.26}, {"nucleus": "¹⁷O", "count": 1, "place_Å": "1.94 -0.56 -1.15", "from_the_nearest_atom_with_the_most_spin_Å": 2.63, "neighbours": "3 Al at 1.87 to 2.00 Å and 1 Zn at 2.05 Å", "spin_on_each_atom": {"HSE06": 0.166, "DD-PBE0": 0.154, "r²SCAN": 0.168, "PBEsol": 0.164}, "spin_in_its_sphere_in_HSE06": {"s": 0.004, "p": 0.146}, "isotropic_a_MHz": {"HSE06": -11.0, "DD-PBE0": -11.7, "r²SCAN": -14.3, "PBEsol": -7.88}, "core's_part_of_a_in_HSE06_MHz": 11.8, "axial_b_MHz": {"HSE06": -14.2, "DD-PBE0": -13.4, "r²SCAN": -14.1, "PBEsol": -13.2}, "principal_values_in_HSE06_MHz": [-39.3, 3.34, 3.06], "axis_of_b_in_HSE06": "-0.55 0.42 0.72", "quadrupole_coupling_eQVzz/h_MHz": {"HSE06": -2.98, "DD-PBE0": -2.79, "r²SCAN": -2.94, "PBEsol": -2.82}, "η_in_HSE06": 0.99}, {"nucleus": "¹⁷O", "count": 1, "place_Å": "0.39 2.26 1.05", "from_the_nearest_atom_with_the_most_spin_Å": 2.89, "neighbours": "3 Al at 1.85 to 1.98 Å and 1 Zn at 1.93 Å", "spin_on_each_atom": {"HSE06": 0.163, "DD-PBE0": 0.161, "r²SCAN": 0.158, "PBEsol": 0.148}, "spin_in_its_sphere_in_HSE06": {"s": 0.004, "p": 0.146}, "isotropic_a_MHz": {"HSE06": -11.2, "DD-PBE0": -12.6, "r²SCAN": -14.1, "PBEsol": -7.25}, "core's_part_of_a_in_HSE06_MHz": 11.8, "axial_b_MHz": {"HSE06": -13.7, "DD-PBE0": -13.5, "r²SCAN": -13.3, "PBEsol": -12.1}, "principal_values_in_HSE06_MHz": [-38.5, 3.19, 1.66], "axis_of_b_in_HSE06": "-0.30 0.93 0.24", "quadrupole_coupling_eQVzz/h_MHz": {"HSE06": -4.48, "DD-PBE0": -4.45, "r²SCAN": -4.27, "PBEsol": -4.08}, "η_in_HSE06": 0.68}, {"nucleus": "¹⁷O", "count": 1, "place_Å": "1.89 2.01 -1.17", "from_the_nearest_atom_with_the_most_spin_Å": 2.55, "neighbours": "3 Al at 1.86 to 1.95 Å and 1 Zn at 2.07 Å", "spin_on_each_atom": {"HSE06": 0.166, "DD-PBE0": 0.151, "r²SCAN": 0.171, "PBEsol": 0.169}, "spin_in_its_sphere_in_HSE06": {"s": 0.005, "p": 0.147}, "isotropic_a_MHz": {"HSE06": -13.2, "DD-PBE0": -14.1, "r²SCAN": -16.0, "PBEsol": -9.19}, "core's_part_of_a_in_HSE06_MHz": 11.9, "axial_b_MHz": {"HSE06": -11.5, "DD-PBE0": -10.5, "r²SCAN": -12.1, "PBEsol": -11.4}, "principal_values_in_HSE06_MHz": [-36.3, -4.68, 1.28], "axis_of_b_in_HSE06": "-0.23 -0.69 0.69", "quadrupole_coupling_eQVzz/h_MHz": {"HSE06": -2.69, "DD-PBE0": -2.52, "r²SCAN": -2.65, "PBEsol": -2.55}, "η_in_HSE06": 0.96}, {"nucleus": "²⁷Al", "count": 1, "place_Å": "-1.25 2.19 -2.00", "from_the_nearest_atom_with_the_most_spin_Å": 1.84, "neighbours": "6 O at 1.83 to 2.01 Å", "spin_on_each_atom": {"HSE06": -0.007, "DD-PBE0": -0.008, "r²SCAN": -0.006, "PBEsol": -0.003}, "spin_in_its_sphere_in_HSE06": {"s": -0.003, "p": -0.005, "d": -0.001}, "isotropic_a_MHz": {"HSE06": -12.8, "DD-PBE0": -13.3, "r²SCAN": -10.8, "PBEsol": -8.87}, "axial_b_MHz": {"HSE06": 0.67, "DD-PBE0": 0.7, "r²SCAN": 0.54, "PBEsol": 0.5}, "principal_values_in_HSE06_MHz": [-13.6, -13.3, -11.4], "axis_of_b_in_HSE06": "-0.59 0.65 -0.48", "quadrupole_coupling_eQVzz/h_MHz": {"HSE06": 2.78, "DD-PBE0": 2.66, "r²SCAN": 3.0, "PBEsol": 3.23}, "η_in_HSE06": 0.74}], "agreement_between_methods": {"about": "Each is against HSE06. The overlap is 1 − Σ|s − s′|/Σ(|s| + |s′|) over all atoms, and is 1 where their spins are the same. The counts and the mean are over the shells above that have a principal value of 5 MHz or more in HSE06, and the mean is of the changes' sizes, in the principal value whose axis lies nearest to that of HSE06's largest.", "DD-PBE0": {"overlap_of_the_atoms'_spins": 0.95, "shells_with_the_same_sign_of_a": "7 of 7", "same_strongest_shell": true, "mean_change_in_the_largest_principal_value_percent": 7}, "r²SCAN": {"overlap_of_the_atoms'_spins": 0.91, "shells_with_the_same_sign_of_a": "7 of 7", "same_strongest_shell": true, "mean_change_in_the_largest_principal_value_percent": 10}, "PBEsol": {"overlap_of_the_atoms'_spins": 0.84, "shells_with_the_same_sign_of_a": "7 of 7", "same_strongest_shell": true, "mean_change_in_the_largest_principal_value_percent": 28}}, "host_crystal": {"space_group": "R-3c", "primitive_cell_Å": ["-4.7596 0.0000 0.0000", "2.3798 -4.1219 0.0000", "-2.3798 1.3740 4.3321"], "supercell_matrix": [[-2, -3, -1], [0, 2, -1], [3, 0, -1]], "nearest_image_Å": 12.7}, "run_times": ["a rough start in PBEsol or PBEsol+U, an HSE06 relaxation, and the couplings in HSE06 and then in the three other methods, in VASP (190 atoms): 5,312 s on 16 vCPUs (AMD EPYC)."]}